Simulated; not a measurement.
{"formula": "Cu6MgS6", "space_group": "R-3m", "property": "orbital make-up of the electronic states", "method": {"name": "r²SCAN, with Löwdin's projections of the states", "program": "our DFT code", "known_error": "In our tests on 61 crystals, our DFT code and VASP agreed within 0.05 eV on a centre and 1 point on a share nine times in ten, but another choice of orbitals often changes a share by 10 to 60% of itself, and typically moves a centre by 0.1 eV, or by 0.3 for an early metal's d and 0.7 for a metal's p."}, "notes": ["Our DFT code projects the states on free atoms' orbitals, made orthogonal by Löwdin's method, and our own script averages over energy, so counts and shares are approximate.", "A shell's centre is the mean energy of the middle 80% of its filled states, over all its element's atoms, and its marks are the means around their 10% and 90% points. Its count includes its share of the bonds, so a formally empty shell has one too.", "Energies are from the Fermi level, and states are counted down to −12 eV, or −17 for S 3p. A shell may have gaps between its marks, so its centre is a mean and needn't be a level. Weight in a distant band can pull a mark far out, and the centre too.", "Densities of states are of both spins, and are converged to about 5%, except beside narrow peaks and in dips. Those at the Fermi level are averaged over about 0.1 eV, so beside a steep edge they take in its tail.", "The rest of the states lies in shells that aren't named, such as most elements' outer s, or in no orbital, as between the atoms. Most metals' empty p shells aren't projected on, so their neighbours' counts and shares take in part of that weight."], "caution": "The crystal's structure or ground state is in some doubt; see the notes after the results.", "structure": {"cell": {"a": 3.746, "c": 52.981}, "sites": [["Cu", "6c", 0, 0, 0.0856], ["Cu", "6c", 0, 0, 0.1998], ["Cu", "6c", 0, 0, 0.2874], ["Mg", "3a", 0, 0, 0], ["S", "6c", 0, 0, 0.2435], ["S", "6c", 0, 0, 0.3621], ["S", "6c", 0, 0, 0.4802]], "relaxed_in": "r²SCAN", "starting_structure": "a calculated one from the Materials Project"}, "values": {"filled_shells": {"Cu 3d": {"electrons_per_atom": 9.7, "centre_eV": -2.26, "lower_mark_eV": -4.2, "upper_mark_eV": -0.9}, "S 3p": {"electrons_per_atom": 4.9, "centre_eV": -4.12, "lower_mark_eV": -6.3, "upper_mark_eV": -0.7}}, "states_at_the_fermi_level_per_eV_per_atom": 0.38, "mean_states_per_eV_per_atom_in_ranges_from_the_fermi_level": {"−1.5 to 0 eV": 0.95, "−0.3 to 0 eV": 0.53, "0 to 0.3 eV": 0.26, "0 to 1.5 eV": 0.1}, "shares_at_the_fermi_level_percent": {"S 3p": 49, "Cu 3d": 46, "the rest": 5}, "states_at_the_fermi_level_per_eV_per_atom_of_its_element": {"Cu 3d": 0.38, "S 3p": 0.4}}, "ground_state": {"method": "r²SCAN", "program": "our DFT code", "energy_above_hull_meV_per_atom": 31, "magnetic_order": "none"}, "notes_on_the_results": {"notes": ["Within 1.5 eV of the Fermi level the density of states, per eV and atom and averaged over about 0.1 eV, is highest (1.23) at the lower end of that range. Unaveraged, it is under 0.002, as in a gap or a very light band, from about +1.08 to +1.63 eV.", "The remaining notes are on the crystal's structure and ground state.", "The crystal's relaxation began in space group Cm with 13 atoms in the primitive cell, and ended within 0.03 Å of the higher symmetry of space group R-3m.", "Learned potentials relaxed some other structures of this formula and put them higher, and DFT didn't calculate them, so one may still be lower."]}, "run_times": {"this_property": ["Our DFT code, r²SCAN single point with density of states (13 atoms, 11×11×11 k-mesh, 20×20×20 k-mesh for the density of states): 8.2 min on 16 vCPUs (Intel Xeon)."]}}